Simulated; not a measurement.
{"formula": "Ba6Rh5O15", "space_group": "R32", "property": "band gap", "method": {"name": "HSE06, without phonons or spin–orbit coupling", "program": "dft", "known_error": "In our one test on a magnet of a 4d or 5d metal HSE06's gap was about 2 eV wider than the measured one, and in 44 magnetic insulators of 3d metals it missed by 0.7 eV on average."}, "notes": ["Whether the gap is direct is judged in the zone of the magnetic cell, which is twice as large as the crystal's primitive cell and folds its bands.", "An atomic sphere holds only a third to three quarters of a 4d or 5d ion's spin.", "The remaining notes are on the crystal's structure and ground state.", "r²SCAN can choose the wrong magnetic order, or give one to a crystal that really has none."], "caution": "Some of these results are doubtful; see the notes after them.", "values": {"band_gap_eV": 1.56, "gap_type": "direct", "least_direct_gap_eV": 1.56, "sizes_of_the_largest_moments_within_atomic_spheres_μB": {"Rh": 0.55}}, "structure": {"cell": {"a": 10.118, "c": 13.233}, "sites": [["Ba", "9d", 0.6443, 0, 0], ["Ba", "9e", 0.3262, 0, 0.5], ["Rh", "3a", 0, 0, 0], ["Rh", "6c", 0, 0, 0.2116], ["Rh", "6c", 0, 0, 0.4057], ["O", "9e", 0.8416, 0, 0.5], ["O", "18f", 0.0124, 0.1643, 0.6876], ["O", "18f", 0.0268, 0.8697, 0.1109]], "relaxed_in": "r²SCAN", "starting_structure": "a guess, made by putting other elements into another crystal's structure, and relaxing or resizing it with learned potentials"}, "ground_state": {"method": "r²SCAN", "program": "dft", "energy_above_hull_meV_per_atom": 0, "band_gap_eV": 0.33, "magnetic_order": "antiferromagnetic"}, "notes_on_the_results": {"notes": ["HSE06 can hold up moments and open a false gap in a compound of a 4d or 5d metal that is really a metal, as many ruthenates and molybdates are.", "The remaining notes are on the crystal's structure and ground state.", "In its magnetic order, a distortion shifts atoms by up to 0.05 Å, which is averaged out in the structure that is given.", "The ground state leaves out spin–orbit coupling, which is strong on Rh, and can change or remove the moments, and with them the order and any gap."]}, "run_times": {"this_property": ["HSE06 single point with band energies (52 atoms, 8 k-points, bands at 3 k-points, spin-polarised): 2.6 min on 32 vCPUs (AMD EPYC)."]}}